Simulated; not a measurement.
{"material": "amorphous Zr₇₅Al₁₃Si₁₂ oxide", "family": "amorphous high-κ oxides", "design": {"base": "Zr", "second": "Si", "second_percent": 12, "third": "Al", "third_percent": 13, "fourth": null, "fourth_percent": 0, "nitrogen": 0}, "nominal_atomic_percent": {"Al": 4.43, "O": 65.93, "Si": 4.09, "Zr": 25.55}, "method": "One cell of this glass, which learned potentials quenched from the melt and DFT then relaxed. One cell's values scatter about the glass's. Springs kept the hot anions from pairing. So fast a quench leaves more disorder than a real glass has, and the composition may really crystallise or unmix. VASP then calculated the cells in r²SCAN+rVV10 at one k-point, without spin. A learned potential proposes how the ions follow a strain or a field, and directions in which it slides are pinned. That can leave one cell's modulus a fifth too high. The moduli are Voigt's averages, an upper bound. Neighbours are counted within 1.32 times the cation's usual distance to its three nearest anions, and their means are over the cations. The mean bond length averages each kind of bond's median. The formation energy is from the elements' crystals and molecules, with no correction. The electrons' responses are plain r²SCAN's. The spectrum is of independent electrons on a finer mesh, with the empty bands raised by HSE06's shift. Tauc's line is fitted where α is 30,000 to 200,000 per cm, and no gap is given where it ends well below the cells' lowest transitions. The index is at 633 nm, from ε∞ in a finite field, with that spectrum's dispersion.", "check_against_measurements": {"summary": "Against measurements on dense films and bulk glasses of oxides and oxynitrides, this method's mean error, and its root-mean-square error in a change, were: density 1% low and 5% (45 cases); Young's modulus 18% low and 21% (29 cases); index 1% high and 3% (34 cases); dielectric constant κ 3% low and 37% (76 cases); Tauc gap 13% low and 23% (31 cases, and 1 with no value). Over amorphous materials of all sorts, they were 1% high and 2% for 50 bond lengths, and 1% high and 13% for 53 coordination numbers. No formation energy or thermal conductivity was compared.", "properties": {"density": {"bar": "met", "least_change_taken_as_resolved": "12%"}, "Young's modulus": {"bar": "missed, with an error in a change of 21% (23% among films), against a bar of 11% and 64% for predicting no change", "least_change_taken_as_resolved": "26%"}, "refractive index": {"bar": "missed, with an error in a change of 4.1% among films, against a bar of 3.5% and 19% for predicting no change", "least_change_taken_as_resolved": "7%"}, "dielectric constant κ": {"bar": "missed, with an error in a change of 37% (45% among films), against a bar of 15% and 90% for predicting no change", "least_change_taken_as_resolved": "57%"}, "Tauc gap": {"bar": "missed, with an error in a change of 23%, against a bar of 9% and 39% for predicting no change", "least_change_taken_as_resolved": "26%"}, "mean bond length": {"bar": "missed, with an error in a change of 2.7% among films, against a bar of 2% and 22% for predicting no change", "least_change_taken_as_resolved": "4%"}, "mean coordination number": {"bar": "missed, with an error in a change of 13% (15% among films), against a bar of 10% and 69% for predicting no change", "least_change_taken_as_resolved": "17%"}}}, "known_limit": "In the comparison with measurements, five of nine films with much La or Zr had a calculated κ of 1.6 to 1.8 times the measured one, though two of LaLuO₃ had a third too little. So a rise in κ that comes from adding either may not be real.", "atoms_in_the_cell": {"Al": 4, "O": 64, "Si": 4, "Zr": 25}, "density_g_per_cm3": 4.82, "youngs_modulus_gpa": 126.807, "mean_coordination": 6.03, "mean_bond_length_angstrom": 2.065, "formation_energy_ev_per_atom": -3.501, "static_dielectric_constant": 19.93, "refractive_index": 2.051, "tauc_gap_ev": 5.139, "bulk_modulus_gpa": 118.806, "shear_modulus_gpa": 47.957, "electronic_dielectric_constant": 4.077, "hse06_gap_between_levels_at_gamma_ev": 4.974, "failures": [], "structure_from_the_learned_potential": {"cubic_cell_side_angstrom": 10.679, "positions_angstrom": {"Al": [[5.79, 5.037, 0.626], [9.205, 8.844, 7.84], [7.739, 8.042, 5.164], [8.66, 4.872, 0.507]], "O": [[8.569, 5.199, 8.121], [1.107, 2.175, 5.809], [2.149, 4.617, 1.316], [5.683, 10.132, 8.149], [9.232, 3.29, 10.467], [10.613, 7.783, 7.122], [6.448, 9.246, 5.659], [1.463, 10.504, 7.365], [1.287, 9.836, 4.784], [7.349, 4.635, 1.768], [2.333, 6.202, 8.834], [8.776, 1.837, 2.151], [2.506, 10.1, 0.007], [9.591, 1.261, 4.837], [8.723, 9.363, 4.391], [9.69, 8.328, 2.08], [10.018, 2.593, 7.9], [5.196, 9.593, 0.006], [7.046, 4.584, 9.985], [9.145, 10.638, 0.27], [5.374, 4.92, 4.69], [7.391, 9.025, 1.26], [8.934, 6.453, 10.392], [8.744, 10.376, 7.235], [8.101, 7.588, 6.922], [4.857, 9.463, 2.954], [5.069, 2.269, 3.562], [4.275, 5.183, 10.244], [3.393, 1.76, 0.748], [10.576, 10.523, 2.68], [3.387, 5.527, 6.495], [6.712, 0.897, 0.99], [0.949, 7.462, 10.552], [4.905, 6.441, 2.575], [3.357, 1.169, 8.851], [2.416, 3.483, 7.996], [6.944, 0.52, 3.593], [5.941, 1.13, 5.889], [2.391, 3.98, 3.857], [4.08, 2.697, 6.14], [8.323, 4.802, 5.641], [5.452, 6.75, 7.986], [0.927, 2.351, 2.148], [1.093, 1.487, 10.006], [10.165, 3.995, 4.0], [7.484, 3.259, 3.992], [3.501, 8.689, 8.791], [6.984, 6.876, 3.996], [2.547, 8.258, 6.593], [6.245, 6.761, 0.192], [3.631, 7.841, 0.672], [2.898, 1.085, 3.545], [0.426, 4.717, 6.319], [6.77, 1.594, 9.076], [4.692, 7.437, 5.164], [8.003, 8.599, 9.303], [7.864, 2.447, 6.587], [9.774, 5.247, 1.888], [5.101, 3.629, 1.497], [5.826, 3.654, 7.709], [10.488, 9.151, 9.111], [1.195, 6.894, 3.289], [9.443, 6.905, 4.627], [3.759, 10.322, 5.955]], "Si": [[5.361, 6.421, 4.133], [2.208, 9.773, 6.127], [2.626, 0.99, 10.302], [3.715, 9.099, 10.318]], "Zr": [[1.226, 1.862, 7.904], [9.67, 8.292, 0.097], [8.419, 10.405, 2.392], [4.801, 0.281, 4.195], [7.26, 6.603, 9.035], [4.122, 4.997, 8.198], [0.855, 1.145, 3.834], [6.696, 2.472, 2.263], [2.446, 3.949, 5.887], [4.813, 8.469, 6.87], [10.172, 1.763, 0.775], [10.669, 8.416, 3.758], [0.867, 4.997, 2.851], [1.465, 8.096, 8.466], [5.107, 1.327, 7.779], [7.002, 10.429, 10.065], [7.987, 3.242, 8.599], [6.058, 3.294, 5.557], [5.583, 8.167, 1.625], [3.366, 2.874, 2.367], [8.404, 5.096, 3.582], [7.869, 0.335, 5.64], [9.701, 3.047, 5.788], [9.664, 6.054, 6.562], [2.553, 6.18, 0.146]]}}, "structure_relaxed_by_dft": {"cubic_cell_side_angstrom": 10.669, "positions_angstrom": {"Al": [[5.788, 5.015, 0.602], [9.188, 8.826, 7.828], [7.728, 8.03, 5.137], [8.652, 4.853, 0.513]], "O": [[8.555, 5.203, 8.129], [1.074, 2.15, 5.802], [2.232, 4.647, 1.359], [5.662, 10.156, 8.097], [9.25, 3.299, 10.447], [10.595, 7.771, 7.063], [6.455, 9.243, 5.638], [1.442, 10.47, 7.341], [1.238, 9.831, 4.735], [7.324, 4.638, 1.769], [2.362, 6.206, 8.806], [8.692, 1.923, 2.079], [2.595, 10.091, 0.049], [9.563, 1.238, 4.784], [8.746, 9.342, 4.373], [9.969, 8.48, 2.105], [9.979, 2.577, 7.895], [5.291, 9.503, 10.648], [7.053, 4.577, 9.985], [9.083, 10.634, 0.218], [5.368, 4.926, 4.692], [7.521, 8.902, 1.353], [8.922, 6.453, 10.417], [8.731, 10.367, 7.243], [8.078, 7.584, 6.911], [4.872, 9.464, 2.92], [5.048, 2.292, 3.582], [4.285, 5.163, 10.213], [3.353, 1.808, 0.741], [10.546, 0.203, 2.426], [3.354, 5.524, 6.48], [6.687, 0.819, 1.023], [0.954, 7.429, 10.547], [4.852, 6.442, 2.579], [3.341, 1.166, 8.833], [2.338, 3.461, 8.007], [6.945, 0.534, 3.594], [5.91, 1.13, 5.871], [2.387, 3.934, 3.9], [4.065, 2.704, 6.198], [8.256, 4.769, 5.658], [5.447, 6.755, 7.976], [0.934, 2.539, 2.176], [1.075, 1.43, 10.01], [10.108, 3.97, 4.011], [7.472, 3.24, 3.99], [3.507, 8.687, 8.774], [6.942, 6.89, 3.96], [2.52, 8.243, 6.563], [6.233, 6.741, 0.192], [3.664, 7.817, 0.666], [2.89, 1.082, 3.5], [0.385, 4.686, 6.322], [6.771, 1.606, 9.077], [4.678, 7.438, 5.18], [7.994, 8.586, 9.298], [7.843, 2.4, 6.584], [9.744, 5.258, 1.904], [5.107, 3.615, 1.47], [5.837, 3.652, 7.703], [10.473, 9.098, 9.099], [1.185, 6.743, 3.449], [9.355, 6.859, 4.631], [3.723, 10.3, 5.892]], "Si": [[5.322, 6.423, 4.133], [2.175, 9.757, 6.085], [2.631, 0.984, 10.292], [3.779, 9.073, 10.305]], "Zr": [[1.187, 1.832, 7.91], [9.678, 8.288, 0.134], [8.428, 10.431, 2.384], [4.787, 0.29, 4.167], [7.256, 6.61, 9.047], [4.156, 5.03, 8.166], [0.88, 1.213, 3.807], [6.677, 2.446, 2.257], [2.395, 3.943, 5.926], [4.812, 8.498, 6.87], [10.206, 1.738, 0.839], [0.022, 8.271, 3.87], [0.844, 4.881, 2.838], [1.467, 8.067, 8.435], [5.088, 1.383, 7.767], [7.044, 10.451, 10.026], [8.007, 3.228, 8.618], [6.059, 3.295, 5.548], [5.645, 8.135, 1.653], [3.378, 2.919, 2.361], [8.36, 5.075, 3.579], [7.845, 0.323, 5.633], [9.65, 3.008, 5.777], [9.615, 6.02, 6.576], [2.572, 6.182, 0.144]]}}, "run_times": ["melt and quench on the learned potential PET-MAD-S 1.6 (with VASP's single points, to correct its pressure), 6 runs (97 to 102 atoms): 2,856 to 6,950 s each on 4 vCPUs (AMD EPYC, Intel Xeon).", "r²SCAN+rVV10 relaxation in VASP, 6 runs (97 to 102 atoms): 197 to 1,417 s each on 16 vCPUs (AMD EPYC, Intel Xeon).", "r²SCAN response to a field in VASP, 4 runs (97 to 102 atoms): 1,440 to 2,478 s each on 16 vCPUs (AMD EPYC).", "r²SCAN+rVV10 force constants in VASP, 4 runs (97 to 102 atoms): 356 to 573 s each on 16 vCPUs (AMD EPYC, Intel Xeon).", "r²SCAN+rVV10 elastic constants in VASP, 6 runs (97 to 102 atoms): 635 to 807 s each on 16 vCPUs (AMD EPYC, Intel Xeon).", "HSE06 levels in VASP, 4 runs (97 to 102 atoms): 141 to 313 s each on 16 vCPUs (AMD EPYC, Intel Xeon).", "r²SCAN optical spectrum in VASP, 4 runs (97 to 102 atoms): 466 to 817 s each on 16 vCPUs (AMD EPYC, Intel Xeon)."]}